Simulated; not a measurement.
{"formula": "Cr2O3", "space_group": "R-3c", "property": "relaxed structure and ground state", "method": {"name": "r²SCAN", "program": "dft", "in_general": "The crystal is relaxed with density functional theory in a plane-wave PAW code, using r²SCAN, a meta-GGA functional, with spin. DFT starts from a learned potential's guess (PET-MAD or PET-OMat) where that lies near the starting structure, and from the starting structure too where the guess goes far. A few collinear magnetic orders are tried wherever a moment survives, and the relaxation keeps the starting symmetry unless such an order lowers it. All this is at 0 K, for perfectly ordered crystals, without zero-point energy, spin–orbit coupling, a Hubbard U or long-range dispersion forces."}, "structure": {"cell": {"a": 4.944, "c": 13.642}, "sites": [["Cr", "12c", 0, 0, 0.1531], ["O", "18e", 0.3075, 0, 0.25]], "relaxed_in": "r²SCAN", "starting_structure": "a measured one from the Crystallography Open Database", "before_relaxation": {"space_group": "R-3c", "cell": {"a": 4.957, "c": 13.592}, "sites": [["Cr", "12c", 0, 0, 0.1525], ["O", "18e", 0.3057, 0, 0.25]]}}, "values": {"volume_Å3_per_atom": 9.63, "density_g_per_cm3": 5.24, "formation_energy_eV_per_atom": -2.435, "cohesive_energy_eV_per_atom": 5.53, "band_gap_eV": 2.58, "least_direct_gap_eV": 2.63, "magnetic_order": "antiferromagnetic", "net_spin_moment_μB_per_formula_unit": 0.0, "largest_atomic_spin_moment_μB": 2.35}, "measured": ["Measured at an unlisted temperature: a = 4.957 Å and c = 13.592 Å (Sawada, Materials Research Bulletin, 1994; COD 9015000). The relaxed volume is 0.2% smaller. In the measured cell, the relaxed fractional coordinates put every atom within 0.01 Å of its measured place."], "notes_on_the_results": {"notes": ["Relaxed Cr₂O₃: space group R-3c, 10 atoms in the primitive cell, 9.63 Å³ per atom, 5.24 g/cm³", "Neighbours: Cr has 6 O (3 at 1.96 and 3 at 2.01 Å) [CrO₆ octahedron, angles 82 to 98°]. O has 4 Cr (2 at 1.96 and 2 at 2.01 Å). The shortest Cr–Cr distance is 2.64 Å.", "Formation energy: −2.435 eV per atom, from antiferromagnetic bcc Cr (space group Im-3m) and O₂ molecules.", "Cohesive energy: 5.53 eV per atom, from free atoms. The elements' own are Cr 3.49, O 2.84.", "Magnetism: antiferromagnetic, with no net moment. Spins are opposed in all of the Cr–Cr pairs at 2.64 Å and in all at 2.88 Å. The spins form alternating (012) layers, 1.4 to 2.2 Å apart. The moments within atomic spheres, whose radii are about 0.4 of each atom's shortest bond and so grow with it, are Cr ±2.35 μB.", "This is the lowest state found from 12 collinear starts. On the structure relaxed from parallel spins, rougher runs with fewer k-points give the states these energies in meV per Cr, by the share of Cr–Cr pairs that are opposed: this order (all at 2.70 Å, all at 2.92 Å and none at 3.66 Å), −57; all at 2.70 Å, 2/3 at 2.92 Å and 1/3 at 3.66 Å, −39; all at 2.70 Å, half at 2.92 Å and half at 3.66 Å, −30; none at 2.70 Å, all at 2.92 Å and all at 3.66 Å, −23; parallel, 0. With each relaxed and with the full k-points, this state lies 72 meV per Cr below parallel spins. The list leaves out further states, from −19.9 up.", "Band gap (r²SCAN): 2.58 eV, indirect, from a point near k = (0.2, 0.2, 0) to a point near k = (0, 0.37, 0.67). The least direct gap is 2.63 eV, at a point near k = (0, 0.39, 0.77). Here k is in the reciprocal axes of the conventional cell."]}, "run_times": {"this_calculation": ["r²SCAN single point, 15 runs: from 2 s (10 atoms, 4×4×4 k-mesh, light settings) to 29 s (10 atoms, 432 k-points, spin-polarised) on 4 vCPUs, summing to 2.2 min.", "r²SCAN relaxation, 2 runs (10 atoms, spin-polarised, 6 steps): 28 s (108 k-points) and 44 s (98 k-points) on 4 vCPUs (Intel Xeon).", "r²SCAN relaxation (20 atoms, 60 k-points, spin-polarised, 6 steps): 23 s on 16 vCPUs (Intel Xeon).", "r²SCAN single point with band energies (10 atoms, 432 k-points, bands at 92 k-points, spin-polarised): 32 s on 16 vCPUs (Intel Xeon).", "r²SCAN single point with band energies, 2 runs (10 atoms, 432 k-points, spin-polarised): 66 s (bands at 31 k-points) and 81 s (bands at 12 k-points) on 4 vCPUs (Intel Xeon).", "Together these used 38 vCPU-minutes."]}}